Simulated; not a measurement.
{"formula": "CsYSe4", "space_group": "P4/nbm", "property": "phonon spectrum", "method": {"name": "harmonic phonons by finite displacements in r²SCAN+rVV10", "program": "The DFT code for the forces and phonopy 4.13 for the interpolation, with our own scripts for the force constants and sums", "known_error": "In our tests of r²SCAN on insulators without moments, the highest optical frequency at Γ, without any longitudinal shift, was typically 1.3% from the measured one (91 crystals) and the entropy at 298 K 1.2% (62), with nine in ten within about 6 and 4%, but one soft polar mode was 30% too low."}, "notes": ["The force constants are from frozen waves at 6 distinct wavevectors, on a superlattice that is at least 12 Å across.", "The LO–TO splitting is from Born charges and ε∞ found by perturbation theory with r²SCAN.", "The sums over the modes are given whether or not the crystal survives to each temperature, and leave out anharmonicity and thermal expansion.", "An instability between the calculated wavevectors could be missed, as could a weak one to a uniform strain.", "The Debye temperature is that of a Debye spectrum with the same mean frequency, and can lie far from the usual one, which rests on the sound waves.", "The dispersion's lines are in the reciprocal axes of the conventional cell, and run from Γ up to the wave that doubles the primitive cell. A point with * is interpolated, which is least sure for the lowest branches, and can make a real mode imaginary. At ζ = 0 the longitudinal modes have their shift for that direction."], "caution": "The crystal's structure or ground state is in some doubt; see the notes after the results.", "structure": {"origin_choice": 2, "cell": {"a": 6.27, "c": 8.908}, "sites": [["Cs", "2a", 0.25, 0.25, 0], ["Y", "2b", 0.25, 0.25, 0.5], ["Se", "8m", 0.1146, 0.8854, 0.309]], "relaxed_in": "r²SCAN+rVV10", "starting_structure": "a calculated one, made by putting other elements into a structure from the Materials Project or the Crystallography Open Database and relaxing it with the learned potential PET-OMat"}, "values": {"has_imaginary_modes": false, "highest_frequency_cm-1": 267, "optical_frequencies_at_gamma_cm-1": [41, 49, 49, 50, 50, 75, 78, 78, 91, 99, 108, 108, 111, 111, 112, 118, 128, 128, 129, 129, 131, 155, 155, 162, 172, 172, 173, 173, 193, 254, 254, 265, 267], "frequencies_at_zone_boundary_cm-1": {"Z": [25, 25, 40, 40, 51, 51, 51, 53, 68, 77, 77, 82, 99, 108, 108, 111, 111, 111, 120, 127, 127, 131, 131, 140, 154, 155, 162, 172, 172, 172, 172, 204, 254, 255, 265, 267], "M": [37, 37, 53, 53, 60, 60, 65, 65, 73, 73, 84, 84, 88, 88, 97, 97, 105, 105, 129, 129, 132, 132, 139, 139, 142, 142, 166, 166, 173, 173, 185, 185, 258, 258, 259, 259], "A": [39, 39, 56, 56, 61, 61, 66, 66, 75, 75, 82, 82, 83, 83, 97, 97, 103, 103, 131, 131, 133, 133, 137, 137, 142, 142, 166, 166, 173, 173, 185, 185, 258, 258, 259, 259], "R": [40, 40, 47, 47, 63, 63, 69, 69, 78, 78, 86, 86, 99, 99, 100, 100, 118, 118, 118, 118, 128, 128, 134, 134, 140, 140, 160, 160, 179, 179, 185, 185, 260, 260, 261, 261], "X": [46, 46, 51, 51, 52, 52, 75, 75, 80, 80, 85, 85, 93, 93, 98, 98, 116, 116, 118, 118, 131, 131, 133, 133, 140, 140, 160, 160, 181, 181, 184, 184, 260, 260, 261, 261]}, "dispersion_cm-1": {"(ζ, 0, 0)": {"ζ = 0": [0, 0, 0, 41, 49, 50, 50, 52, 75, 78, 78, 91, 99, 108, 108, 111, 112, 112, 118, 128, 128, 129, 129, 131, 155, 155, 162, 172, 173, 173, 193, 200, 254, 254, 265, 267], "ζ = 1/4*": [17, 34, 43, 49, 50, 53, 59, 61, 73, 76, 78, 89, 92, 102, 105, 110, 113, 118, 122, 123, 125, 129, 135, 135, 143, 153, 156, 172, 173, 176, 187, 196, 255, 257, 264, 265], "ζ = 1/2": [46, 46, 51, 51, 52, 52, 75, 75, 80, 80, 85, 85, 93, 93, 98, 98, 116, 116, 118, 118, 131, 131, 133, 133, 140, 140, 160, 160, 181, 181, 184, 184, 260, 260, 261, 261]}, "(ζ, ζ, 0)": {"ζ = 0": [0, 0, 0, 41, 49, 50, 50, 52, 75, 78, 78, 91, 99, 108, 108, 111, 112, 112, 118, 128, 128, 129, 129, 131, 155, 155, 162, 172, 173, 173, 193, 200, 254, 254, 265, 267], "ζ = 1/4*": [30, 33, 46, 51, 51, 52, 64, 72, 72, 79, 83, 86, 87, 95, 103, 104, 107, 116, 123, 127, 130, 132, 135, 137, 140, 146, 157, 172, 175, 177, 181, 194, 256, 258, 263, 263], "ζ = 1/2": [37, 37, 53, 53, 60, 60, 65, 65, 73, 73, 84, 84, 88, 88, 97, 97, 105, 105, 129, 129, 132, 132, 139, 139, 142, 142, 166, 166, 173, 173, 185, 185, 258, 258, 259, 259]}, "(0, 0, ζ)": {"ζ = 0": [0, 0, 0, 41, 49, 49, 50, 50, 75, 78, 78, 99, 108, 108, 109, 111, 111, 112, 118, 128, 128, 129, 129, 131, 155, 155, 162, 172, 172, 173, 173, 204, 254, 255, 265, 267], "ζ = 1/4*": [16, 16, 32, 45, 46, 46, 50, 50, 72, 78, 78, 97, 99, 108, 108, 111, 111, 112, 119, 127, 127, 130, 130, 136, 155, 155, 162, 172, 172, 172, 172, 204, 254, 255, 265, 267], "ζ = 1/2": [25, 25, 40, 40, 51, 51, 51, 53, 68, 77, 77, 82, 99, 108, 108, 111, 111, 111, 120, 127, 127, 131, 131, 140, 154, 155, 162, 172, 172, 172, 172, 204, 254, 255, 265, 267]}}, "density_of_states": {"bin_width_cm-1": 20, "percent_of_modes": [0, 4, 12, 12, 11, 11, 18, 6, 9, 6, 0, 0, 6, 5]}, "mean_frequency_cm-1": 125, "mean_frequency_by_element_cm-1": {"Cs": 59, "Y": 145, "Se": 137}, "debye_temperature_of_the_mean_frequency_K": 240, "widest_gap_cm-1": 50, "branch_groups": [{"branches": 32, "range_cm-1": [0, 204], "kinetic_energy_percent": {"Se": 63, "Cs": 19, "Y": 19}}, {"branches": 4, "range_cm-1": [254, 267], "kinetic_energy_percent": {"Se": 99}}], "zero_point_energy_meV_per_atom": 23.3, "vibrational_free_energy_meV_per_atom": {"50 K": 22, "100 K": 16, "200 K": -11, "298 K": -48, "600 K": -208, "1000 K": -479}, "vibrational_entropy_J_per_K_mol_atoms": {"50 K": 6.8, "100 K": 17.4, "200 K": 32.1, "298 K": 41.5, "600 K": 58.6, "1000 K": 71.3}, "isochoric_heat_capacity_J_per_K_mol_atoms": {"50 K": 11.2, "100 K": 18.8, "200 K": 23.0, "298 K": 24.0, "600 K": 24.7, "1000 K": 24.9}, "isochoric_specific_heat_at_298_K_J_per_g_K": 0.268, "mean_on_site_force_constant_N_per_m": {"Cs": 30, "Y": 122, "Se": 106}, "rms_displacement_along_one_axis_at_298_K_Å": {"Cs": 0.152, "Y": 0.103, "Se": 0.112}, "rms_displacement_along_one_axis_at_0_K_Å": {"Cs": 0.049, "Y": 0.041, "Se": 0.045}, "rms_displacement_by_axis_at_298_K_Å": {"Cs": {"c": 0.129, "perpendicular to c": 0.162}, "Y": {"c": 0.122, "perpendicular to c": 0.092}, "Se": {"c": 0.125, "perpendicular to c": 0.105}}}, "ground_state": {"method": "r²SCAN+rVV10", "program": "dft", "energy_above_hull_meV_per_atom": 0, "magnetic_order": "none"}, "notes_on_the_results": {"notes": ["The optical frequencies at Γ are without the shift of the longitudinal modes, which takes none above the highest.", "The zone's boundary is listed only where a wave doubles the cell. The softest mode there has 77% of its kinetic energy on Se and 22% on Y, and moves the atoms mostly perpendicular to c.", "The remaining notes are on the crystal's structure and ground state.", "At its size, the gap in r²SCAN+rVV10 is typically 20 to 40% too narrow, by our tests, and can be under half the real one."]}, "run_times": {"this_property": ["r²SCAN+rVV10 single point, 28 runs: from 5 s (12 atoms, 256 k-points) to 2.8 min (24 atoms, 128 k-points) on 16 vCPUs, summing to 37 min.", "r²SCAN DFPT permittivity and Born charges with their ground state (12 atoms, 64 k-points, further k-points of its own for the field's response): 31 s on 16 vCPUs (Intel Xeon).", "phonopy, phonon spectrum and thermal properties from given force constants (12 atoms): 2 s on 4 vCPUs (AMD EPYC).", "phonopy, phonon density of states from given force constants (12 atoms): 1 s on 4 vCPUs (AMD EPYC).", "phonopy, phonon dispersion from given force constants (12 atoms): 1 s on 4 vCPUs (AMD EPYC).", "Together these used 10 vCPU-hours."]}}